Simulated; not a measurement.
{"formula": "SrNb2V2O11", "space_group": "Cm", "property": "relaxed structure and formation energy", "method": {"name": "r²SCAN", "program": "dft", "known_error": "On oxides and halides in our tests, it missed measured formation enthalpies by 0.07 eV per atom and volumes by 1% on average. Its competing phases and elements may have used any of our builds. Put on one zero, their energies agreed within 0.13 meV per atom in nine of ten, but about one magnetic run in fifty ended in another state."}, "notes": ["A learned potential took the relaxation's first steps, and DFT finished it. No distortion of lower symmetry was looked for, except any that an order of spins or orbitals brings, so the crystal may be unstable against one.", "The hull is built from a list of measured and predicted phases of these elements, in the same method. Most of those were relaxed by a learned potential and then loosely by DFT, which in a few left the potential's cell as it was.", "In our tests the cohesive energies of 22 transition metals missed by 0.4 eV per atom on average, and a compound carries its elements' errors in proportion.", "A label such as Nb1 counts that element's sites, in the structure's order.", "The formation energy is relative to fcc Sr (ferromagnetic in r²SCAN, unlike the real metal; the moments lower that metal by about 8 meV per Sr atom), bcc Nb, bcc V and O₂ molecules.", "Our list of phases has no other structure of this formula, so none was compared.", "In our tests on thirteen oxides of pentavalent V, the gap in r²SCAN was from 13% narrower than the measured one to 30% wider, and more often wider."], "values": {"formation_energy_eV_per_atom": -2.869, "energy_above_hull_meV_per_atom": 0, "cohesive_energy_eV_per_atom": 6.32, "band_gap_eV": 2.73, "gap_is_direct": true, "least_direct_gap_eV": 2.73, "density_g_per_cm3": 3.86, "volume_Å3_per_atom": 14.83, "magnetic_order": "none", "dimensions_of_bonding": 3, "is_polar": true, "nearest_neighbours_Å": {"V–O": 1.63, "Nb–O": 1.9, "Sr–O": 2.57}, "neighbours": {"Sr": "9 O at 2.57 to 2.94 Å", "Nb1 and Nb2": "6 O at 1.90 to 2.07 Å [NbO₆ octahedron, angles 81 to 95°]", "V1 and V2": "4 O at 1.63 to 1.75 Å [VO₄ tetrahedron, angles 105 to 112°]", "O1, O4, O7 and O8": "1 V at 1.72 to 1.75 Å, 1 Nb at 2.05 to 2.07 Å (V–O–Nb 137 to 176°) and 1 Sr at 2.58 to 2.79 Å", "O2": "1 V at 1.64 Å and 1 Sr at 2.57 Å", "O3": "1 V at 1.63 Å and 2 Sr at 2.94 Å", "O5 and O6": "2 Nb at 1.90 Å (159 to 166° apart)"}, "shortest_distances_of_other_pairs_Å": {"Sr–V": 3.35, "Sr–Nb": 3.51, "Nb–V": 3.56, "Nb–Nb": 3.74}, "lowest_mixture_of_other_formulas": [{"formula": "NbVO5", "space_group": "Pnma", "share_of_atoms": 0.583, "formation_energy_eV_per_atom": -2.718, "structure_is_from": "the Materials Project"}, {"formula": "Sr2V2O7", "space_group": "P-1", "share_of_atoms": 0.229, "formation_energy_eV_per_atom": -3.033, "structure_is_from": "the Materials Project"}, {"formula": "SrNb2O6", "space_group": "P2_1/c", "share_of_atoms": 0.188, "formation_energy_eV_per_atom": -3.131, "structure_is_from": "the Materials Project"}], "energy_above_that_mixture_meV_per_atom": -2}, "measured": ["Measured: band gap 2.01 eV (powder, UV-vis diffuse reflectance)."], "structure": {"cell": {"a": 9.526, "b": 5.552, "c": 9.504, "beta": 109.22}, "sites": [["Sr", "2a", 0, 0, 0], ["Nb", "2a", 0.0863, 0, 0.3896], ["Nb", "2a", 0.8271, 0, 0.6116], ["V", "2a", 0.3659, 0, 0.185], ["V", "2a", 0.5735, 0, 0.8157], ["O", "2a", 0.2326, 0, 0.2714], ["O", "2a", 0.2718, 0, 1.0063], ["O", "2a", 0.5986, 0, -0.0057], ["O", "2a", 0.7466, 0, 0.7896], ["O", "2a", 0.9269, 0, 0.4687], ["O", "4b", 0.192, 0.2505, 0.5164], ["O", "4b", 0.4745, 0.2593, 0.2262], ["O", "4b", 0.4743, 0.2592, 0.7445]], "relaxed_in": "r²SCAN", "before_relaxation": {"source": "a calculated one from the Open Quantum Materials Database", "space_group": "Cm", "cell": {"a": 9.555, "b": 5.56, "c": 9.426, "beta": 109.51}, "sites": [["Sr", "2a", 0, 0, 0], ["Nb", "2a", 0.0831, 0, 0.3871], ["Nb", "2a", 0.8265, 0, 0.6139], ["V", "2a", 0.361, 0, 0.1766], ["V", "2a", 0.5757, 0, 0.8233], ["O", "2a", 0.2274, 0, 0.266], ["O", "2a", 0.2653, 0, 0.9932], ["O", "2a", 0.6013, 0, 0.0065], ["O", "2a", 0.7494, 0, 0.7972], ["O", "2a", 0.9201, 0, 0.4642], ["O", "4b", 0.1876, 0.2504, 0.5183], ["O", "4b", 0.4703, 0.2605, 0.2198], ["O", "4b", 0.4744, 0.26, 0.7486]]}}, "notes_on_the_results": {"notes": ["Through its 9 O, Sr shares faces with 2 Nb, edges with 3 V, and corners with 2 Sr and 3 V. Through its 6 O, each Nb shares a face with 1 Sr, and corners with 3 Nb (Nb–O–Nb 159 to 166°) and 3 V. Through its 4 O, V1 shares an edge with 1 Sr, and corners with 2 Sr and 3 Nb. Through its 4 O, V2 shares edges with 2 Sr, and corners with 1 Sr and 3 Nb.", "No moments survive from a start with parallel spins.", "The band gap is direct, at Γ."]}, "run_times": {"relaxation_and_ground_state": ["r²SCAN single point (16 atoms, 32 k-points, spin-polarised): 21 s on 4 vCPUs (AMD EPYC).", "r²SCAN single point (16 atoms, 192 k-points): 11 s on 16 vCPUs (AMD EPYC).", "r²SCAN relaxation (16 atoms, 32 k-points, 10 steps): 32 s on 4 vCPUs (AMD EPYC).", "r²SCAN single point with band energies (16 atoms, 32 k-points, bands at 78 k-points): 7 s on 16 vCPUs (AMD EPYC).", "r²SCAN single point with band energies (16 atoms, 32 k-points, bands at 5 k-points): 13 s on 4 vCPUs (AMD EPYC).", "Together these used 9.2 vCPU-minutes."]}}